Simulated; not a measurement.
{"material": "amorphous Co₄₂Fe₃₉B₁₀P₉", "nominal_atomic_percent": {"B": 10.0, "Co": 42.0, "Fe": 39.0, "P": 9.0}, "how_its_cells_were_made": "The learned potential PET-OMat-S 1.0 cooled 4 melts of about 100 atoms (starting temperature 2600 to 2900 K) at 71 to 79 K/ps, with its pressure corrected to DFT's, to 45% of their starting temperature, and then to 300 K in a few ps. VASP, in r²SCAN at one k-point, with collinear spin from a ferromagnetic start, then relaxed each glass's atoms and volume at 0 K. So fast a quench leaves more disorder than a real glass has, and the composition may really crystallise or unmix.", "cell": "Number 4 of 4. One cell's values scatter about the glass's.", "atoms_in_the_cell": {"B": 10, "Co": 43, "Fe": 40, "P": 9}, "structure": {"method": "A learned potential's quench, relaxed in r²SCAN by VASP.", "cubic_cell_side_angstrom": 10.34, "positions_angstrom": {"B": [[2.74, 2.22, 7.75], [3.33, 0.06, 10.12], [0.37, 6.5, 6.34], [5.5, 4.75, 9.2], [5.68, 6.45, 2.91], [1.65, 5.4, 9.31], [8.44, 4.72, 8.17], [8.86, 5.12, 4.48], [3.27, 7.67, 4.45], [3.03, 4.54, 3.9]], "Co": [[7.21, 1.89, 4.52], [0.71, 10.16, 4.57], [4.41, 2.03, 2.05], [1.89, 6.72, 7.74], [3.31, 2.21, 10.09], [4.19, 1.75, 6.09], [9.44, 5.38, 2.43], [8.15, 1.28, 7.32], [1.01, 4.22, 3.63], [1.65, 0.93, 9.01], [3.87, 7.38, 6.32], [0.05, 5.16, 7.98], [6.72, 1.33, 1.94], [0.82, 1.91, 3.04], [4.36, 4.85, 2.22], [6.39, 9.82, 8.63], [6.17, 2.97, 6.26], [5.15, 6.17, 0.31], [2.34, 4.23, 7.67], [2.21, 6.42, 3.25], [5.32, 1.13, 10.15], [3.48, 4.52, 10.09], [4.42, 6.02, 4.33], [4.4, 4.55, 6.13], [10.19, 7.95, 7.62], [1.24, 3.44, 9.84], [8.52, 6.67, 8.66], [4.6, 8.79, 10.05], [5.14, 0.72, 4.0], [8.62, 6.14, 6.26], [6.55, 5.02, 7.48], [9.25, 3.14, 9.1], [2.5, 9.08, 3.24], [4.56, 3.19, 4.16], [6.96, 5.25, 2.03], [2.97, 6.92, 9.97], [2.84, 1.14, 3.91], [1.98, 0.73, 6.42], [10.3, 10.13, 7.03], [4.56, 3.19, 8.25], [9.81, 5.15, 10.33], [4.01, 7.39, 2.0], [0.09, 6.37, 4.36]], "Fe": [[4.11, 5.86, 8.12], [2.27, 5.69, 5.59], [2.57, 3.34, 1.99], [0.28, 7.6, 2.26], [1.65, 5.64, 1.15], [8.51, 0.13, 5.3], [2.28, 8.98, 8.34], [6.15, 6.8, 6.07], [2.31, 3.04, 5.43], [8.8, 3.32, 3.54], [2.3, 8.74, 0.86], [7.01, 9.75, 3.23], [8.03, 1.03, 10.2], [4.48, 9.93, 1.93], [8.2, 3.2, 1.06], [7.92, 8.71, 7.18], [6.49, 7.75, 1.51], [8.4, 8.82, 9.53], [9.56, 8.28, 5.19], [7.91, 6.89, 3.6], [0.5, 7.29, 9.8], [6.23, 7.22, 8.76], [8.78, 9.21, 1.53], [6.05, 10.27, 6.07], [1.57, 8.19, 5.67], [5.2, 8.34, 3.97], [8.98, 0.92, 2.92], [10.11, 1.93, 5.23], [6.72, 4.83, 4.67], [6.98, 3.13, 8.89], [2.27, 0.82, 1.35], [0.61, 2.56, 7.47], [8.42, 3.57, 6.35], [0.21, 4.42, 5.8], [3.96, 0.47, 8.14], [10.29, 1.58, 0.73], [3.59, 9.66, 5.43], [7.37, 5.23, 10.03], [5.6, 3.5, 0.55], [0.27, 9.65, 10.16]], "P": [[7.26, 8.52, 5.07], [6.57, 9.79, 0.63], [0.16, 3.64, 1.57], [8.62, 6.84, 1.02], [9.78, 1.01, 8.81], [5.97, 1.46, 7.89], [6.33, 3.32, 2.83], [4.72, 8.71, 7.72], [0.54, 9.97, 2.26]]}}, "density": {"method": "The volume that VASP's r²SCAN gave after the learned potential's quench.", "known_error": "Against 31 measured amorphous metals it was 3% high on average, and its root-mean-square error in a change was 9%.", "g_per_cm3": 7.74}}